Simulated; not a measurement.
{"formula": "Ba2Ag2Zn3", "space_group": "C2/m", "property": "Bader charges", "method": {"name": "r²SCAN, with Bader's analysis of the density", "program": "our DFT code", "known_error": "In our tests on over 100 crystals, our DFT code's and VASP's mean charges of an element differed by 0.01 e in the median, and by about 0.3 e at most, in perchlorates, where our DFT code's match a calculation with all the electrons."}, "notes": ["Sites are numbered by element in the order of the structure's list, and are given only where an element's atoms differ by 0.05 e or more.", "A Bader charge is not an oxidation state: in a salt it's usually smaller, and in an alloy it also counts how the atoms share the space.", "Our own script averages the atoms' charges, and gives any maximum of the density on a bond between two like atoms of a non-metal or metalloid to those atoms.", "Electrons between the atoms, as in an electride, count as an atom's unless the density has a maximum there."], "values": {"mean_charges_e": {"Ba": 1.21, "Ag": -0.72, "Zn": -0.32}, "charges_of_unlike_sites_e": {"Zn1": -0.21, "Zn2": -0.38}, "mean_basin_volumes_Å3": {"Ba": 31.2, "Ag": 29.4, "Zn": 23.3}}, "structure": {"cell": {"a": 11.871, "b": 4.634, "c": 7.221, "beta": 105.73}, "sites": [["Ba", "4i", 0.3151, 0, 0.2777], ["Ag", "4i", 0.4194, 0, 0.8105], ["Zn", "2a", 0, 0, 0], ["Zn", "4i", 0.0418, 0, 0.358]], "relaxed_in": "r²SCAN", "starting_structure": "a calculated one from the Alexandria database"}, "ground_state": {"method": "r²SCAN", "program": "our DFT code", "energy_above_hull_meV_per_atom": 37, "magnetic_order": "none"}, "run_times": {"this_property": ["Our DFT code, r²SCAN single point with Bader charges (7 atoms, 512 k-points): 12 s on 16 vCPUs (AMD EPYC)."]}}